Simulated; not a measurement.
{"formula": "BaSn(AsO4)2", "space_group": "C2/m", "property": "surface energy and band edges", "of": {"face": "(1 0 0)", "termination": "O, with O at 0.55 Å beneath it as cut"}, "method": {"name": "r²SCAN on a slab, with HSE06 for the band edges that are marked so", "program": "dft", "known_error": "In our tests on ten faces, ionisation energies were on average 0.4 eV off in HSE06 and 0.8 in r²SCAN, and up to 1.1 and 1.7 too low (MgO), and seven faces' affinities 0.3 and 0.4 eV off on average, and up to 0.9 and 1.2; the surface energy is untested."}, "notes": ["The band edges are the crystal's own, and leave out the face's states in the gap.", "The cut isn't flat, but goes round some atoms.", "The cut breaks 4.5 Ba–O (2.76 Å) and 4.5 Sn–O (2.01 Å) bonds per nm², for the two new faces together.", "The slab is bare and stoichiometric. A learned potential (PET-OMat) chose its cut and starting positions, from which r²SCAN relaxed it, with its middle held. A reconstruction may have been missed.", "The values leave out spin–orbit coupling.", "The remaining notes are on the crystal's structure and ground state.", "The gap in r²SCAN is typically 20 to 30% too narrow, by our tests."], "values": {"surface_energy_J_per_m2": 0.89, "ionisation_energy_eV": 9.04, "electron_affinity_eV": 5.37, "ionisation_energy_hse06_eV": 9.94, "electron_affinity_hse06_eV": 5.1, "gap_at_face_eV": 2.27, "filled_surface_states_above_valence_top_eV": 1.22, "empty_surface_states_below_conduction_bottom_eV": 0.18, "tensile_surface_stress_averaged_over_directions_N_per_m": 0.8, "outer_atoms_move_out_from_slab_middle_A": {"O": 0.27}}, "structure": {"cell": {"a": 8.316, "b": 5.51, "c": 7.994, "beta": 94.67}, "sites": [["Ba", "2a", 0, 0, 0], ["Sn", "2c", 0, 0, 0.5], ["As", "4i", 0.3735, 0, 0.7067], ["O", "4i", 0.2425, 0, 0.5352], ["O", "4i", 0.3092, 0, 0.8977], ["O", "8j", 0.0078, 0.249, 0.3077]], "relaxed_in": "r²SCAN", "starting_structure": "a calculated one, made by putting other elements into a structure from the Materials Project or the Crystallography Open Database and relaxing it with the learned potential PET-OMat", "slab": {"atoms": 60, "thickness_A": 20.7, "surface_cell": {"a": 5.51, "b": 7.99, "gamma": 90.0}}}, "ground_state": {"method": "r²SCAN", "program": "dft", "energy_above_hull_meV_per_atom": 0, "magnetic_order": "none"}, "run_times": {"this_property": ["The learned potential PET-OMat, first guess at the structure, which DFT may not use (12 atoms): 10 s on 4 vCPUs (AMD EPYC).", "The learned potential PET-OMat, screening and relaxations of candidate slabs, 3 runs (at most 128 atoms): from 90 s (1 face) to 9.4 min (14 faces) on 16 vCPUs (Intel Xeon), summing to 12 min.", "r²SCAN relaxation in a fixed cell, 6 runs (cell with vacuum): from 20 s (36 atoms, 9 k-points, 7 steps) to 36 s (72 atoms, 6 k-points, 6 steps) on 16 vCPUs (AMD EPYC), summing to 3.0 min.", "r²SCAN single point, 6 runs (cell with vacuum): from 14 s (36 atoms, 12 k-points) to 41 s (72 atoms, 10 k-points) on 16 vCPUs (AMD EPYC), summing to 2.6 min.", "r²SCAN single point, 6 runs: from 12 s (12 atoms, 72 k-points) to 37 s (48 atoms, 6 k-points, cell with vacuum) on 4 vCPUs (AMD EPYC), summing to 2.6 min.", "r²SCAN single point with band energies, 3 runs (bands at 22 k-points, cell with vacuum): from 48 s (60 atoms, 12 k-points) to 76 s (72 atoms, 10 k-points) on 16 vCPUs (AMD EPYC), summing to 3.1 min.", "r²SCAN single point with band energies, 2 runs (12 atoms, bands at 1 k-point): 8 s (30 k-points) and 10 s (48 k-points) on 4 vCPUs (AMD EPYC).", "HSE06 single point with band energies (12 atoms, 30 k-points, bands at 1 k-point): 6 s on 16 vCPUs (AMD EPYC).", "HSE06 single point, 3 runs (cell with vacuum): from 46 s (36 atoms, 6 k-points) to 88 s (48 atoms, 6 k-points) on 16 vCPUs (AMD EPYC), summing to 3.2 min.", "Together these used 6.7 vCPU-hours.", "These runs were for 3 cuts of its faces together."]}}